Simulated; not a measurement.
{"guest": "H", "face": "MnP-type RhSi(011)", "about": "H in place of Rh, from the face inwards. That bears on whether it gathers at the face of a growing film of RhSi, or is buried in it. The face was cut from the crystal with a = 5.57, b = 3.11, c = 6.39 Å, with Si outermost.", "method": "Plane-wave PAW DFT in VASP 6.6.1, with its usual datasets at 450 eV. rev-vdW-DF2 made the structures, from the proposals of the learned potential PET-MAD. RPBE, BEEF-vdW and r²SCAN+rVV10 are single points on those, with all lengths scaled to each one's own lattice. The face is an ideal one, in a small cell with no other defect, and energies are electronic unless they say otherwise. The slab is Rh32Si32, 9.8 Å thick with its lowest 20 atoms held, in a cell of 0.79 nm² by 23.6 Å. Its k-mesh is 3×3 for structures and 4×4 shifted for energies, which are extrapolated from a Gaussian smearing of 0.2 eV, and have a dipole correction. The slab's runs have no spin, and each state was tested for a magnet from one start in rev-vdW-DF2. Against rev-vdW-DF2's, lengths are +0.8% in RPBE, +0.5% in BEEF-vdW, -0.5% in r²SCAN+rVV10. The guest is counted from ½ H2, in the gas, and the atom that it replaces from solid Rh, which needn't be in equilibrium with this compound.", "search": "One Rh atom was replaced in each of 3 of its planes. At each site, PET-MAD relaxed 32 starts up to 1.5 Å off the site, and DFT the lowest one or two that stayed within 2.4 Å of it and left the other atoms on theirs. Any structure in which whole planes of the film had slid was set aside, even if lower, since these values are for the unfaulted film. The guest may be lower between the atoms, on top of the face, or where a neighbour has filled the site, none of which is sought here, and nor is any barrier.", "known_errors": ["Our check against measurements, mostly quoted ones, had only lone atoms in pure metals, with no halogen and only two on a lattice site. It added the interstitials' zero-point energies. For the deepest H's energy against the enthalpy of solution in the bulk, in 14 cases (H), rev-vdW-DF2 was off by a mean 0.11 eV (24% of their mean size), and by 21% in the changes between them, which met our mark. The first figure is 42% in RPBE, 52% in BEEF-vdW and 23% in r²SCAN+rVV10. For the face's state against the deepest, beside the enthalpy of segregation, in 15 cases (C, S, Si and H), rev-vdW-DF2 was off by a mean 0.29 eV (23% of their mean size), and by 56% in the changes between them, which missed our mark. The first figure is 25% in RPBE, 25% in BEEF-vdW and 30% in r²SCAN+rVV10. Those on a lattice site were off by 0.70 eV (50%) and 0.75 eV (79%), against measurements that we had marked beforehand as weak.", "In random samples, the differences between a case's states and tops moved by a mean 0.01 eV (1% of their mean size) and at most 0.10 eV, in 174 cases, with two more k-points each way in rev-vdW-DF2. Lone atoms' formation energies then moved by a mean 0.01 eV (1% of their mean size) and at most 0.14 eV, in 171 cases. The Bader charges' grid wasn't tested.", "Our DFT code, a second code with its own datasets, differed on the energies between states and tops by a mean 0.02 eV (1% of their mean size) and at most 0.14 eV, in 122 cases, and in r²SCAN+rVV10 by a mean 0.02 eV (1% of their mean size) and at most 0.15 eV, in 122 cases. It didn't repeat the formation energies.", "On lattice sites, a larger slab moved those differences in rev-vdW-DF2 by a mean 0.11 eV (13% of their mean size) and at most 0.53 eV, in 18 cases, and the formation energies by a mean 0.09 eV (5% of their mean size) and at most 0.59 eV, in 20 cases.", "Between the atoms, a larger slab moved those differences in rev-vdW-DF2 by a mean 0.08 eV (4% of their mean size) and at most 0.37 eV, in 9 cases, and the formation energies by a mean 0.05 eV (4% of their mean size) and at most 0.20 eV, in 9 cases.", "With three times the starts, on the same potential, 1 of 119 states and 1 of 15 tops were new or over 0.05 eV lower."], "sites": [{"site_under_the_outermost_atoms_Å": 0.5, "the_guest_lies": "at the side of the vacancy, whose own cost these energies include", "formation_energy_eV": {"rev-vdW-DF2": 1.87, "RPBE": 2.14, "BEEF-vdW": 2.22, "r²SCAN+rVV10": 2.08, "range": "0.35 eV, 17% of their mean size", "signs": "agree"}, "energy_over_that_at_3.3_Å_eV": {"rev-vdW-DF2": -0.85, "RPBE": -0.7, "BEEF-vdW": -0.81, "r²SCAN+rVV10": -0.85, "range": "0.15 eV, 19% of their mean size", "signs": "agree"}, "in_rev-vdW-DF2": {"move_off_the_site_Å": 1.23, "height_over_the_clean_face's_outermost_atoms_Å": -0.33, "nearest_neighbours_Å": {"Rh": [1.69], "Si": [1.85]}, "bader_charge_e": -0.26, "largest_move_of_a_film_atom_Å": 0.28, "it_and_its_neighbours_Å": "H 0.00 0.00 -0.33; Rh 1.39 0.89 -0.68; Si -0.94 1.22 -1.37"}}, {"site_under_the_outermost_atoms_Å": 0.8, "the_guest_lies": "at the side of the vacancy, whose own cost these energies include", "formation_energy_eV": {"rev-vdW-DF2": 2.11, "RPBE": 2.35, "BEEF-vdW": 2.42, "r²SCAN+rVV10": 2.32, "range": "0.31 eV, 13% of their mean size", "signs": "agree"}, "energy_over_that_at_3.3_Å_eV": {"rev-vdW-DF2": -0.61, "RPBE": -0.48, "BEEF-vdW": -0.62, "r²SCAN+rVV10": -0.61, "range": "0.14 eV, 24% of their mean size", "signs": "agree"}, "in_rev-vdW-DF2": {"move_off_the_site_Å": 1.4, "height_over_the_clean_face's_outermost_atoms_Å": -0.28, "nearest_neighbours_Å": {"Rh": [1.71], "Si": [1.79]}, "bader_charge_e": -0.32, "largest_move_of_a_film_atom_Å": 0.18, "it_and_its_neighbours_Å": "H 0.00 0.00 -0.28; Rh 1.16 1.23 -0.50; Si -1.05 0.89 -1.43"}}, {"site_under_the_outermost_atoms_Å": 3.3, "the_guest_lies": "at the side of the vacancy, whose own cost these energies include", "formation_energy_eV": {"rev-vdW-DF2": 2.72, "RPBE": 2.83, "BEEF-vdW": 3.03, "r²SCAN+rVV10": 2.93, "range": "0.31 eV, 11% of their mean size", "signs": "agree"}, "in_rev-vdW-DF2": {"move_off_the_site_Å": 1.27, "height_over_the_clean_face's_outermost_atoms_Å": -3.54, "nearest_neighbours_Å": {"Rh": [1.69], "Si": [1.76]}, "bader_charge_e": -0.31, "largest_move_of_a_film_atom_Å": 0.32, "it_and_its_neighbours_Å": "H 0.00 0.00 -3.54; Rh -1.15 -1.23 -3.47; Si 1.17 -1.07 -4.29"}}], "doubts": ["Some of these results are doubtful; see the notes after them."], "notes_on_the_results": {"doubts": ["The state at 0.5 Å isn't the lowest that was found. A structure with the guest over 2.4 Å from the site lies 0.25 eV lower, in rev-vdW-DF2 on the structures' mesh, and such structures weren't sought for themselves.", "The state at 0.8 Å isn't the lowest that was found. A structure with the guest over 2.4 Å from the site lies 0.26 eV lower, in rev-vdW-DF2 on the structures' mesh, and such structures weren't sought for themselves."]}, "run_times": ["rev-vdW-DF2 single points on a crystal at several volumes in VASP, 2 runs (1 to 8 atoms): 361 to 872 s each on 16 vCPUs (AMD EPYC).", "RPBE single points on a crystal at several volumes in VASP, 2 runs (1 to 8 atoms): 28 to 295 s each on 16 vCPUs (AMD EPYC, Intel Xeon).", "BEEF-vdW single points on a crystal at several volumes in VASP, 2 runs (1 to 8 atoms): 242 to 846 s each on 16 vCPUs (AMD EPYC, Intel Xeon).", "r²SCAN+rVV10 single points on a crystal at several volumes in VASP, 2 runs (1 to 8 atoms): 82 to 819 s each on 16 vCPUs (AMD EPYC).", "a search with the learned potential PET-MAD, 4 runs (64 atoms): 43 to 88 s each on 16 vCPUs (AMD EPYC, Intel Xeon).", "rev-vdW-DF2 relaxation of a slab in VASP, with the learned potential PET-MAD choosing the steps, 9 runs (64 atoms): 645 to 2,154 s each on 16 vCPUs (AMD EPYC, Intel Xeon).", "rev-vdW-DF2 single point on a slab in VASP, with Bader's charges by critic2, 4 runs (64 atoms): 612 to 755 s each on 16 vCPUs (AMD EPYC, Intel Xeon).", "RPBE, BEEF-vdW and r²SCAN+rVV10 single points on a slab in VASP, 4 runs (64 atoms): 2,163 to 4,135 s each on 16 vCPUs (AMD EPYC).", "rev-vdW-DF2 test for spin in VASP, 4 runs (64 atoms): 1,289 to 1,872 s each on 16 vCPUs (AMD EPYC, Intel Xeon).", "rev-vdW-DF2 relaxation of a molecule, and its single points in four functionals, in VASP (2 atoms): 132 s on 16 vCPUs (AMD EPYC)."]}